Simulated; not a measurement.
{"formula": "C2H8AgAsF6N2", "space_group": "Pnma", "property": "electric field gradients and quadrupole couplings", "method": {"name": "r²SCAN+rVV10", "program": "dft", "known_error": "In our tests on 74 crystals, 83 quadrupole couplings of various elements lay typically 10% from the measured ones, and within 25% four times in five, though small ones can be far off."}, "notes": ["The gradients are for atoms at rest. Vzz is the tensor's principal value of largest size. A coupling is the size of eQVzz/h, for the isotope's tabulated quadrupole moment Q (Stone, IAEA, INDC(NDS)-0833, 2021). A site's number counts its element's sites in the structure's order.", "Our tests had no ²H, and no ¹⁴N in a molecule. Where water or a CH₃, NH₃ or NH₄ group turns, a measured coupling is an average, and can be far smaller.", "The remaining notes are on the crystal's structure and ground state.", "r²SCAN+rVV10 puts Cu's and Ag's filled d levels too high, so such a compound's gap is typically 0.6 to 1.1 eV too narrow, and can close."], "structure": {"cell": {"a": 9.946, "b": 10.527, "c": 7.768}, "sites": [["Ag", "4c", 0.16, 0.25, 0.0952], ["C", "8d", 0.0717, 0.5212, 0.9843], ["As", "4c", 0.0214, 0.25, 0.5477], ["N", "8d", 0.164, 0.0469, 0.1005], ["H", "8d", 0.0796, 0.6242, 0.0034], ["H", "8d", 0.1004, 0.5001, 0.8515], ["H", "8d", 0.1447, 0.019, 0.2234], ["H", "8d", 0.2595, 0.0189, 0.0739], ["F", "4c", 0.1012, 0.25, 0.7465], ["F", "4c", 0.4422, 0.25, 0.1524], ["F", "8d", 0.089, 0.6329, 0.3809], ["F", "8d", 0.1318, 0.1331, 0.4749]], "relaxed_in": "r²SCAN+rVV10", "starting_structure": "a measured one from the Crystallography Open Database"}, "values": {"sites": {"Ag": {"Vzz_1e21_V_per_m2": -25.3, "asymmetry": 0.09}, "C": {"Vzz_1e21_V_per_m2": 2.63, "asymmetry": 0.3}, "As": {"Vzz_1e21_V_per_m2": -0.84, "asymmetry": 0.05, "Vzz_axis": "towards a neighbouring F", "isotope": "75As", "quadrupole_coupling_size_MHz": 6.28, "highest_NQR_line_MHz": 3.14}, "N": {"Vzz_1e21_V_per_m2": -5.99, "asymmetry": 0.43, "isotope": "14N", "quadrupole_coupling_size_MHz": 2.96, "highest_NQR_line_MHz": 2.54}, "H1": {"Vzz_1e21_V_per_m2": 2.63, "asymmetry": 0.05, "isotope": "2H", "quadrupole_coupling_size_MHz": 0.182, "highest_NQR_line_MHz": 0.139}, "H2": {"Vzz_1e21_V_per_m2": 2.71, "asymmetry": 0.06, "isotope": "2H", "quadrupole_coupling_size_MHz": 0.188, "highest_NQR_line_MHz": 0.144}, "H3": {"Vzz_1e21_V_per_m2": 3.43, "asymmetry": 0.11, "isotope": "2H", "quadrupole_coupling_size_MHz": 0.237, "highest_NQR_line_MHz": 0.184}, "H4": {"Vzz_1e21_V_per_m2": 3.45, "asymmetry": 0.11, "isotope": "2H", "quadrupole_coupling_size_MHz": 0.239, "highest_NQR_line_MHz": 0.186}, "F1": {"Vzz_1e21_V_per_m2": 20.1, "asymmetry": 0.01}, "F2": {"Vzz_1e21_V_per_m2": 19.4, "asymmetry": 0.04}, "F3": {"Vzz_1e21_V_per_m2": 19.6, "asymmetry": 0.04}, "F4": {"Vzz_1e21_V_per_m2": 19.4, "asymmetry": 0.04}}}, "ground_state": {"method": "r²SCAN+rVV10", "program": "dft", "energy_above_hull_meV_per_atom": 149, "magnetic_order": "none"}, "notes_on_the_results": {"notes": ["Among the atoms of As, Vzz lies along 2 different directions.", "By Löwdin's projections, As's p orbital along the axis of Vzz holds 0.56 electrons, and the two across it 0.56 each on average. These counts move charge from anions to cations, so they compare only between sites with like neighbours, and to about 0.03 electron. In our tests an imbalance of under 0.2 electron followed the gradient poorly.", "The remaining notes are on the crystal's structure and ground state.", "Its volume ends 6% smaller than in the measured structure from which it began. The calculation leaves out thermal and zero-point expansion."]}, "run_times": {"this_property": ["r²SCAN+rVV10 single point with electric field gradients (80 atoms, 54 k-points): 31 s on 16 vCPUs (AMD EPYC).", "r²SCAN+rVV10 single point (80 atoms, 54 k-points): 48 s on 16 vCPUs (AMD EPYC).", "Together these used 21 vCPU-minutes."]}}